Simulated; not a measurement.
{"formula": "CuAu2F12", "space_group": "C2/c", "property": "relaxed structure and formation energy", "method": {"name": "r²SCAN+U (U = 3 eV on Cu)", "program": "our DFT code", "known_error": "On oxides, oxysalts and halides of mono- and divalent Cu in our tests, each left out of the fit of its elements' energies, it missed measured formation enthalpies by 0.02 eV per atom on average. Its competing phases and elements may have used one too. Put on one zero, their energies agreed within 0.13 meV per atom in nine of ten, but about one magnetic run in fifty ended in another state."}, "notes": ["A learned potential took the relaxation's first steps, and DFT finished it. No distortion of lower symmetry was looked for, except any that an order of spins or orbitals brings, so the crystal may be unstable against one.", "The values with spin–orbit coupling rest on a further run, with no atom moved and the spins started along c. All the others leave it out. In our tests on six compounds, our DFT code and VASP differed by 0.01 eV per atom on average in the coupling's effect on the formation energy.", "The hull is built from a list of measured and predicted phases of these elements, in the same method. Most of those were relaxed by a learned potential and then loosely by DFT, which in a few left the potential's cell as it was.", "The energies of the metals with a U, and of O₂, F₂ and Cl₂, each have a shift that is fitted to measured formation enthalpies.", "A label such as F1 counts that element's sites, in the structure's order.", "The formation energy is relative to Cu's fitted energy, fcc Au and F₂'s fitted energy.", "Our list of phases has no other structure of this formula, so none was compared.", "In our tests on five chlorides and bromides, the gap in r²SCAN with a U was up to 1.5 eV too narrow. We have tested no fluoride, whose gap may be several eV too narrow.", "r²SCAN+U can choose the wrong magnetic order, or give one to a crystal that really has none.", "Where Cu is beyond divalent, the gap and the moments can be false: r²SCAN with a U gave both to LaCuO₃, whose films are paramagnetic metals (Wang et al., arXiv:2504.07369, 2025)."], "caution": "Some of these results are doubtful; see the notes after them.", "values": {"formation_energy_eV_per_atom": -1.2, "energy_above_hull_meV_per_atom": 0, "band_gap_eV": 1.84, "gap_is_direct": true, "least_direct_gap_eV": 1.84, "density_g_per_cm3": 5.89, "volume_Å3_per_atom": 12.88, "magnetic_order": "ferromagnetic", "kind_of_order_is_decided_in_this_method": false, "net_moment_μB_per_formula_unit": 1.0, "formation_energy_with_spin_orbit_eV_per_atom": -1.236, "band_gap_with_spin_orbit_eV": 1.83, "dimensions_of_bonding": 3, "is_polar": false, "nearest_neighbours_Å": {"Au–F": 1.88, "Cu–F": 1.94}, "neighbours": {"Cu": "6 F (2 at 1.94, 2 at 1.97 and 2 at 2.17 Å) [CuF₆ octahedron, uneven bonds, angles 86 to 96°]", "Au": "6 F at 1.88 to 1.97 Å [AuF₆ octahedron]", "F1, F2 and F4": "1 Au at 1.94 to 1.97 Å and 1 Cu at 1.94 to 2.17 Å (Au–F–Cu 131 to 137°)", "F3, F5 and F6": "1 Au at 1.88 to 1.89 Å"}, "shortest_distances_of_other_pairs_Å": {"Cu–Au": 3.59}, "lowest_mixture_of_other_formulas": [{"formula": "AuF5", "space_group": "P2_1/c", "share_of_atoms": 0.667, "formation_energy_eV_per_atom": -0.96, "structure_is_by_analogy": true}, {"formula": "CuF3", "space_group": "R-3c", "share_of_atoms": 0.178, "formation_energy_eV_per_atom": -1.573, "structure_is_from": "our own calculations"}, {"formula": "CuAuF5", "space_group": "P-1", "share_of_atoms": 0.156, "formation_energy_eV_per_atom": -1.494, "structure_is_from": "the Materials Project"}], "energy_above_that_mixture_meV_per_atom": -48}, "structure": {"cell": {"a": 10.306, "b": 8.396, "c": 9.828, "beta": 114.63}, "sites": [["Cu", "4e", 0, 0.1761, 0.25], ["Au", "8f", 0.2497, -0.0008, 0.6265], ["F", "8f", 0.1298, 0.159, 0.4891], ["F", "8f", 0.123, -0.0064, 0.731], ["F", "8f", 0.1338, 0.3437, 0.7398], ["F", "8f", 0.1293, 0.3362, 0.2358], ["F", "8f", 0.134, 0.1579, 0.9968], ["F", "8f", 0.1296, 0.4943, 0.4732]], "relaxed_in": "r²SCAN+U (U = 3 eV on Cu)", "before_relaxation": {"source": "a guess, made by putting other elements into another crystal's structure, and relaxing or resizing it with learned potentials", "space_group": "C2/c", "cell": {"a": 10.573, "b": 8.423, "c": 9.748, "beta": 117.77}, "sites": [["Cu", "4e", 0, 0.1595, 0.25], ["Au", "8f", 0.2496, 0.0054, 0.6268], ["F", "8f", 0.1199, 0.1626, 0.4763], ["F", "8f", 0.1274, 0.0054, 0.7308], ["F", "8f", 0.1266, 0.3574, 0.7274], ["F", "8f", 0.1314, 0.3219, 0.2374], ["F", "8f", 0.1327, 0.1573, 0.9949], ["F", "8f", 0.1339, 0.4893, 0.4724]]}}, "notes_on_the_results": {"notes": ["The lowest orders that were compared lie within 1 meV per magnetic atom of each other, so in this method the crystal would order only below about 10 K, if at all, unless other pairs of spins couple more strongly.", "Through its 6 F, Cu shares corners with 6 Au. Through its 6 F, Au shares corners with 3 Cu.", "The AuF₅ in the mixture lies 9 meV per atom below a measured form, which is in space group Pnma (COD 1510145).", "The magnetic order is undecided, since the lowest states are too close to rank with confidence.", "The gap depends on the order: in r²SCAN+U and on the same k-points, another state, with opposed spins and no net moment, has a gap that is 0.07 eV wider.", "Occupations of the d shells' natural orbitals, out of 1 for each spin, with U = 3 eV on Cu: Cu, majority 0.99 × 3, 0.98 × 2 and minority 0.99 × 3, 0.98, 0.19.", "The electrons with a U may settle in several states, and this is the lowest that a search found in this cell.", "The band gap is direct, at a point near k = (0.89, 0, −0.11). Both edges of the gap belong to the minority spin. The conduction bands are as low at the zone-boundary point k = (1, 0, 0), to within 0.01 eV. Here k is in the reciprocal axes of the conventional cell."]}, "run_times": {"relaxation_and_ground_state": ["The learned potential PET-MAD, first guess at the structure, which DFT may not use (30 atoms): 11 s on 4 vCPUs (AMD EPYC).", "Our DFT code, r²SCAN+U single point, 16 runs (spin-polarised): from 21 s (30 atoms, 36 k-points) to 1.9 min (60 atoms, 24 k-points, light settings) on 16 vCPUs (AMD EPYC), summing to 14 min.", "Our DFT code, r²SCAN+U single point, 3 runs (30 atoms, light settings): from 27 s (30 k-points) to 38 s (16 k-points, spin-polarised) on 4 vCPUs (AMD EPYC), summing to 94 s.", "Our DFT code, r²SCAN+U search for the lowest filling of the orbitals, 2 runs (30 atoms, 9 k-points, spin-polarised, light settings): 57 s to 9.3 min each on 4 vCPUs (AMD EPYC).", "Our DFT code, r²SCAN+U relaxation, 4 runs (30 atoms, spin-polarised): from 65 s (36 k-points, 10 steps) to 1.9 min (120 k-points, 2 steps) on 16 vCPUs (AMD EPYC), summing to 6.0 min.", "Our DFT code, r²SCAN+U single point with band energies, 3 runs (30 atoms, spin-polarised): from 18 s (18 k-points, bands at 18 k-points) to 1.8 min (120 k-points, bands at 74 k-points) on 16 vCPUs (AMD EPYC), summing to 3.5 min.", "Our DFT code, r²SCAN+U+SOC single point with band energies (30 atoms, 18 k-points, bands at 18 k-points): 3.0 min on 16 vCPUs (AMD EPYC).", "Together these used 7.8 vCPU-hours."]}}